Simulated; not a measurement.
{"formula": "InRuI6", "space_group": "C2", "property": "refractive index and optical absorption", "method": {"name": "r²SCAN+rVV10 by independent particles, moved to HSE06's gap, without excitons, local fields, phonons or spin–orbit coupling", "program": "dft", "known_error": "We have no test on magnets, and in our tests on 54 other crystals with direct gaps over 1.2 eV, it missed the refractive index measured below the gap by 3% on average."}, "notes": ["Spin–orbit coupling, which is left out, may change the gap and this spectrum.", "The onsets share the error of HSE06's gap. In our one test on a magnet of a 4d or 5d metal HSE06's gap was about 2 eV wider than the measured one, and in 44 magnetic insulators of 3d metals it missed by 0.7 eV on average.", "Coordinates of k are in the reciprocal axes of the conventional cell.", "The remaining notes are on the crystal's structure and ground state.", "The ground state's two gaps alone don't show whether spin–orbit coupling has inverted the bands.", "Without a U, the gap in r²SCAN+rVV10 of a compound with moments on an open d shell can be several times too narrow.", "The magnetic orders were compared without spin–orbit coupling, which is strong on Ru, and can change which is lowest.", "r²SCAN+rVV10 can choose the wrong magnetic order, or give one to a crystal that really has none."], "caution": "Some of these results are doubtful; see the notes after them.", "values": {"refractive_index_at_long_wavelengths": 2.65, "electronic_permittivity": 7.04, "refractive_index_at_589_nm": 2.5, "refractive_index_at_589_nm_by_polarisation": {"at 28° from a": 2.27, "at 52° from b": 2.53, "at 40° from c": 2.72}, "birefringence_at_long_wavelengths": 0.323, "birefringence_at_589_nm": 0.446, "abbe_number": null, "onset_of_direct_absorption_at_1_per_μm_eV": 1.39, "onset_above_band_gap_eV": 0.03, "onset_of_direct_absorption_at_10_per_μm_eV": 1.48, "direct_absorption_at_589_nm_per_μm": 8.3, "efficiency_of_an_ideal_solar_cell_0.5_μm_thick_by_direct_absorption_percent": 32.2}, "structure": {"cell": {"a": 7.084, "b": 12.358, "c": 6.996, "beta": 108.96}, "sites": [["In", "2a", 0, 0, 0], ["Ru", "2a", 0, 0.6706, 0], ["I", "4c", 0.2257, 0.8231, 0.2438], ["I", "4c", 0.2337, 0.6673, 0.764], ["I", "4c", 0.2333, 0.5154, 0.2403]], "relaxed_in": "r²SCAN+rVV10", "starting_structure": "a guess, made by putting other elements into another crystal's structure, and relaxing or resizing it with learned potentials"}, "ground_state": {"method": "r²SCAN+rVV10", "program": "dft", "energy_above_hull_meV_per_atom": 2, "magnetic_order": "ferromagnetic", "kind_of_order_is_decided_in_this_method": false}, "notes_on_the_results": {"notes": ["Every transition is moved up by 1.07 eV, which makes the least direct gap 1.39 eV, as in HSE06. The band gap in HSE06 is 1.36 eV, and without phonons nothing is absorbed between the two.", "The transition across r²SCAN+rVV10's least direct gap, at a point near k = (0.49, 0.4, −0.06), is weak: its Kane energy 2|p|²/m is 0.02 eV, as a mean over polarisations. The first transition at that point whose mean Kane energy is 1 eV or more lies 2.95 eV higher. But absorption is strong just above that gap, so the transition across the least direct gap doesn't describe the edge.", "The polarisations' onsets lie close together: their spread, from where one reaches 1 per μm to where all do, is 0.02 eV.", "Up to 8 eV, the mean ε₂, smoothed by 0.1 eV, has peaks of 6.6 at 1.6 eV, 4.8 at 3.7 eV, 6.1 at 4.8 eV and 6.4 at 7.0 eV.", "Light of 589 nm lies above the direct gap, so the index there is the real part of a complex one, which we haven't tested and which can change fast with the wavelength. The mean index rises by 0.6765 from 656 to 486 nm, for an Abbe number of 2.2, which doesn't count, since the crystal absorbs at or near those wavelengths.", "Sunlight (AM1.5G) offers 34.5 mA/cm² above the band gap of 1.36 eV, of which a film 500 nm thick on a mirror, with no reflection at its front, absorbs 33.0. With only the radiative loss of a perfect absorber with that gap, a film's efficiency would be 32.2%. That is as uncertain as the absorption near the edge.", "The shift exceeds the gap that it corrects, so the strength of the absorption near the edge is uncertain. Where that absorption is strong, the index is uncertain too, even at long wavelengths. In a magnet one shift for all transitions is crude, and those within an ion's own shell, which colour many such crystals, are missing. Its magnetic order, with its orbitals, has less symmetry than the given structure, and so adds to any difference between polarisations. Domains, or warmth, would average that part out. Local fields would lower the index and the absorption most for light polarised perpendicular to its layers. In our tests on four layered semiconductors, that index less the one within the layers was 0.2 to 0.6 too high, so a large birefringence may be half the real one, and a small one many times too small or of the wrong sign. If p, d or f levels of I form a band edge, spin–orbit coupling mixes them, which can brighten a weak or forbidden transition, though not one that parity forbids.", "The remaining notes are on the crystal's structure and ground state.", "The magnetic order is undecided, since an order that lay near or below parallel spins in rougher runs has no final run on this structure.", "A distortion to a lower symmetry strains the crystal by up to 0.8% and shifts atoms by up to 0.05 Å, which is averaged out in the structure that is given."]}, "run_times": {"this_property": ["HSE06 single point with band energies (8 atoms, 3×3×3 k-mesh, bands at 16 k-points, spin-polarised): 2.3 min on 16 vCPUs (Intel Xeon).", "r²SCAN+rVV10 single point with independent-particle optics (8 atoms, 150 k-points, 75-point k-mesh for the optics, 121 bands, k·p interpolation between the k-points, spin-polarised): 2.6 min on 16 vCPUs (Intel Xeon).", "r²SCAN+rVV10 single point with independent-particle optics (8 atoms, 150 k-points, 1 k-point for the optics, 17 empty bands, spin-polarised): 1.9 min on 16 vCPUs (Intel Xeon).", "Together these used 1.8 vCPU-hours."]}}